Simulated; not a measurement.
{"formula": "TiCoPt", "space_group": "Cmcm", "property": "magnetocrystalline anisotropy and orbital moments", "method": {"name": "r²SCAN with spin–orbit coupling, in the projected form, by second variation, summed by tetrahedra", "program": "dft", "known_error": "On 20 ferromagnetic metals in our tests, given their measured structures and orders, it had the measured easy direction for 16 and the anisotropy constant within a factor of two for 10, but another order can reverse its sign. r²SCAN has no unique form for spins that can tilt. On 60 random magnets with small cells, in the DFT code but with smearing, older PAW data and coarser k-meshes, the spin–orbit part in its multicollinear form, which we trust less, differed from the projected form's by a median of 21%, and had the other sign for 6. In the projected form, second variation came within 10% of self-consistent runs for 56 of the 58 of those that had both."}, "notes": ["With so heavy an element, second variation can be a third off a self-consistent result.", "The anisotropy is for 0 K, and includes the dipolar energy. We haven't tested the orbital moments against measurements.", "The remaining notes are on the crystal's structure and ground state.", "r²SCAN puts the magnetic metals Cr, Fe and Co too low in energy beside many of their compounds, so one that has been made can seem unstable, most of all where that element is among its competing phases.", "r²SCAN can give a metal moments that are too large, or that the real one lacks, and can choose the wrong order."], "structure": {"cell": {"a": 3.725, "b": 11.405, "c": 3.883}, "sites": [["Ti", "4c", 0, 0.1049, 0.25], ["Co", "4c", 0, 0.7485, 0.25], ["Pt", "4c", 0, 0.4129, 0.25]], "relaxed_in": "r²SCAN", "starting_structure": "a calculated one from the Alexandria database"}, "values": {"anisotropy_constant_MJ_per_m3": 1.92, "anisotropy_energy_meV_per_magnetic_atom": 0.49, "easy_axis": "b", "hard_axis": "c", "direction_is_clear_of_the_k_point_error": true, "orbital_moments_μB": {"spins along b": {"Ti": -0.029, "Co": 0.052, "Pt": 0.025}, "spins along a": {"Ti": 0.002, "Co": 0.051, "Pt": 0.025}}}, "ground_state": {"method": "r²SCAN", "program": "dft", "energy_above_hull_meV_per_atom": 59, "magnetic_order": "antiferromagnetic"}, "notes_on_the_results": {"notes": ["In the calculated order, spins are parallel out to 5.91 Å, and opposed in all of the Co–Co pairs at 6.00 Å and in all at 6.06 Å. The real crystal's pattern can be another.", "Spin–orbit coupling is added to the collinear state by second variation. In r²SCAN the spin moments within atomic spheres are Ti ±0.36, Co ±1.43, Pt ±0.07 μB. The magnetic atoms are taken to be those of Co.", "The easiest direction is b. Spins along a cost 0.49 meV per magnetic atom more, and along c, the hardest, 1.23. The barrier between the first two is K = 1.92 MJ/m³, to within about 0.09 from the k-points and how they are summed.", "In meV per magnetic atom, the energy along a less that along b is made of +0.52 from spin–orbit coupling in second variation with smearing, +0.01 from removing the smearing and −0.03 from the dipolar fields between the atoms (without a sample's shape). Half the change in each element's spin–orbit energy is Ti −0.04, Co −0.21, Pt +0.72. That splits what two elements cause together equally between them, and would add up to the first part if second order were exact.", "Orbital moments are means over a site's atoms, projected on orthogonalised (Löwdin) atomic orbitals, in second variation, and positive where parallel to the atom's spin.", "The dipolar part is summed over the spin density of the run without spin–orbit coupling. It leaves out each atom's field on itself, taking an atom to be all the points that lie nearest to it.", "In its projected form, r²SCAN sees the spin density only along the direction that is being tested, so a tilt of the spins away from that direction has no exchange field.", "The finest k-mesh has 7,776 points. The directions' energies are summed on it by tetrahedra, which have no smearing but converge more slowly with the k-mesh. The density, the spin and orbital moments and the elements' shares have a Gaussian smearing of 0.1 eV. The PAW data and the cutoff, of 627 eV, are the defaults of the DFT code."]}, "run_times": {"this_property": ["r²SCAN single point (12 atoms, 288 k-points, spin-polarised): 39 s on 8 vCPUs (Intel Xeon).", "NumPy and SciPy, dipolar sum over the spin density: 5 s on 8 vCPUs (Intel Xeon).", "r²SCAN single point with force-theorem magnetic anisotropy, continued from the converged state, 2 runs (12 atoms, 288 k-points, spin-polarised): 6.9 min (2,304-point k-mesh for the non-self-consistent bands) and 17 min (7,776-point k-mesh for the non-self-consistent bands) on 8 vCPUs (Intel Xeon).", "Together these used 3.2 vCPU-hours."]}}